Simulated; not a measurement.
{"formula": "Ba8RhPdPt2", "space_group": "Cmmm", "property": "electric field gradients and quadrupole couplings", "method": {"name": "r²SCAN", "program": "our DFT code", "known_error": "These runs use's own PAW data, which differ from the ground state's."}, "notes": ["The gradients are for atoms at rest. Vzz is the tensor's principal value of largest size. A coupling is the size of eQVzz/h, for the isotope's tabulated quadrupole moment Q (Stone, IAEA, INDC(NDS)-0833, 2021). A site's number counts its element's sites in the structure's order.", "Spin–orbit coupling is left out, which can move the gradients at and beside Pt. In our tests it moved some heavy elements' by next to nothing, and Bi's in Bi₂Se₃ by over half.", "At Ba1, Ba2, Ba3, Rh and Pd, a coarser mesh of k-points may change the gradient by up to a quarter, or by 0.04 × 10²¹ V/m² where it is small.", "We haven't compared a gradient at Pt with measurement, so the known error doesn't cover it."], "caution": "Some of these results are doubtful; see the notes after them.", "values": {"sites": {"Ba1": {"Vzz_1e21_V_per_m2": 5.1, "asymmetry": 0.74, "isotope": "137Ba", "quadrupole_coupling_size_MHz": 29.1, "highest_NQR_line_MHz": 15.8}, "Ba2": {"Vzz_1e21_V_per_m2": 5.15, "asymmetry": 0.72, "isotope": "137Ba", "quadrupole_coupling_size_MHz": 29.4, "highest_NQR_line_MHz": 15.9}, "Ba3": {"Vzz_1e21_V_per_m2": 4.58, "asymmetry": 0.69, "isotope": "137Ba", "quadrupole_coupling_size_MHz": 26.1, "highest_NQR_line_MHz": 14.0}, "Rh": {"Vzz_1e21_V_per_m2": -1.67, "asymmetry": 0.61}, "Pd": {"Vzz_1e21_V_per_m2": -3.33, "asymmetry": 0.76, "isotope": "105Pd", "quadrupole_coupling_size_MHz": 53.2, "highest_NQR_line_MHz": 14.6}, "Pt": {"Vzz_1e21_V_per_m2": -5.4, "asymmetry": 0.82, "Vzz_axis": "along b"}}}, "structure": {"cell": {"a": 10.564, "b": 10.594, "c": 9.262}, "sites": [["Ba", "4i", 0, 0.2951, 0], ["Ba", "4j", 0, 0.3034, 0.5], ["Ba", "8o", 0.1993, 0, 0.2422], ["Rh", "2a", 0, 0, 0], ["Pd", "2d", 0, 0, 0.5], ["Pt", "4l", 0, 0.5, 0.2484]], "relaxed_in": "r²SCAN", "starting_structure": "a calculated one from the Alexandria database"}, "ground_state": {"method": "r²SCAN", "program": "our DFT code", "energy_above_hull_meV_per_atom": 10, "magnetic_order": "none"}, "notes_on_the_results": {"notes": ["By Löwdin's projections in our DFT code, Pt's d orbitals hold 9.21 electrons, and dxy + dx²−y² − (dxz + dyz)/2 − dz² is 0.00, with z along the axis of Vzz. These counts move charge from anions to cations, so they compare only between sites with like neighbours, and to about 0.03 electron. A positive imbalance makes Vzz more positive, but uneven p orbitals, which aren't counted, often outweigh it.", "The gradient at Pd and Pt is what is left of large parts that cancel. In our repeats of gradients over 0.3 × 10²¹ V/m² that passed our other checks, our DFT code's and VASP's sizes differed by over a quarter at 3 of 36 sites of Pd.", "Where the asymmetry is near 1, Vzz's sign and axis say little.", "The remaining notes are on the crystal's structure and ground state.", "The crystal's relaxation began in space group P2/m with 12 atoms in the primitive cell, and ended within 0.03 Å of the higher symmetry of space group Cmmm."]}, "run_times": {"this_property": ["Our DFT code, r²SCAN single point with electric field gradients (12 atoms, 360 k-points): 3.0 min on 4 vCPUs (Intel Xeon).", "Our DFT code, r²SCAN single point with electric field gradients on a coarser k-mesh as a check (12 atoms, 200 k-points): 2.1 min on 4 vCPUs (Intel Xeon).", "Our DFT code, r²SCAN single point (12 atoms, 200 k-points): 35 s on 16 vCPUs (AMD EPYC).", "Together these used 30 vCPU-minutes."]}}